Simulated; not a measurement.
{"property": "binding of a point defect to a dislocation", "host": "GaN", "host_structure": "wurtzite", "dislocation": "threading edge (a-type) dislocation", "burgers_vector": "1/3⟨11-20⟩, 3.18 Å long", "line": "[0001]", "glide_plane": "{1-100}", "form": "8 ring (rings as seen along the line), which in r²SCAN lies 0.12 eV/Å above the lowest form found", "defect": "Ge in place of Ga", "series": ["Substitutes for Ga, and its vacancy, at the threading edge (a-type) dislocation (8 ring) in GaN, by defect", "Ge in place of Ga at the dislocations of GaN, by dislocation"], "definition": "The defect's energy in the perfect crystal less that at its best place found at the core, each over the same cell without it, so that a positive value means attraction. The defect is defined by the atoms added and removed, and may take any shape. The main value has the Fermi level at the middle of each method's own gap, and on each side the charge that HSE06 makes stable there, among those found. The cores' own bands keep their filling.", "cell": "A periodic cell of 680 atoms, 10.4 Å long along the line, has two straight dislocations of opposite sign. Each lies 18 Å from the nearest other, and the cell was strained to cancel its mean stress, except along the line. One dislocation takes the defect.", "method": "Plane-wave PAW DFT in our DFT code, at 0 K, with no vibrations or spin–orbit coupling. Every run has a cutoff of 330 eV (the middle of its fade, and below the program's default for many elements) and Gaussian smearing of 0.01 eV. r²SCAN relaxed the structures, at its own lattice. The values in HSE06 and a dielectric-dependent r²SCAN hybrid (18.4% exact exchange, which is 1/ε∞ in r²SCAN) are single points on those. Each supercell's energy follows our DFT code's search for lower electronic states, magnetic ones included. The reference is a perfect supercell of 672 atoms with the same length along the line. Forces are under 0.02 eV/Å, at the k-point (¼, ¼, ¼). Charged cells have Kumagai and Oba's correction, with r²SCAN's static permittivity (a mean of 9.9), and the two cells are aligned by the potential at the atoms farthest from the cores. A charge counts only where our own test finds its carriers bound to the defect, and not spread through the cell or along a core. A carrier that only a hybrid's own relaxation would trap is missed.", "search": "At the core the learned potential PET-MAD made 61 relaxations, from unlike sites and from random leaps. At each charge of the main search another learned potential relaxed 41 starts. DFT relaxed 29 structures: the lowest of those and some sites picked for their strain or bonding, and at other charges its own lowest and some with a bond opened. The perfect crystal was searched likewise, with 3 in DFT.", "known_errors": "This kind of calculation missed its small check against measurements. In Si, r²SCAN binds neutral O 44% and neutral B 90% more strongly than measured, and neutral Au 53% more weakly, though measurements average over sites. A weaker check of sites, mostly against images of nitride alloys, passed with 9 of 10: in eight cases in GaN, AlN and diamond (four from one experiment) r²SCAN puts the solute on the observed side of the core, as its size alone would, and in GaN it picks the dislocation that gathers more Al, but not the one that gathers more Mg. Binding energies in other hosts, and the charge levels, are unchecked. In 15 repeats, a cell with 1.8 times the atoms changed r²SCAN's binding by 0.025 eV (3%) on average, and by up to 0.08 eV (20%) for a charged dopant in GaAs. In 5, a longer line changed it by 0.016 eV (1%) on average. In 29 random cases, two searches from different seeds, one twice as wide and neither with exchanges of atoms, gave main values within 0.05 eV in 25. For a vacancy and an interstitial in SiC they differed by 0.6 and 0.7 eV (19 and 66%). In 6 cases the energy at some charge differed by over 0.1 eV, so the other charges and the levels are less sure. On 67 bindings in 14 semiconductors, r²SCAN in VASP differed by 0.024 eV (2%) on average, and at most by 0.18 eV (43%), for Cu in InP. That leaves out five in which VASP ended in another spin state, and those in which it gave no value. In 58 tests of r²SCAN, PBEsol and RPBE on small cells, these settings gave forces within 0.5% of those at 600 eV with the default cores.", "doubts": ["Some of these results are doubtful; see the notes after them."], "charge": {"at_the_core": 1, "in_the_perfect_crystal": 1}, "binding_energy_eV": {"r²SCAN": 0.51, "HSE06": 0.53, "dielectric-dependent r²SCAN hybrid": 0.55}, "agreement": "All find attraction. They span 0.04 eV, or 8% of their mean size.", "by_charge": {"+1": {"r²SCAN at the core": "4 N at 1.79–1.86 Å, 0.0 μB", "r²SCAN in the perfect crystal": "4 N at 1.88–1.89 Å, 0.0 μB", "binding_eV": {"r²SCAN": 0.51, "HSE06": 0.53}}, "0": {"r²SCAN at the core": "4 N at 1.77–1.87 Å, 1.0 μB", "r²SCAN in the perfect crystal": "leaves electrons in a band"}, "−1": {"r²SCAN at the core": "3 N at 1.84–1.94 Å, 0.0 μB", "r²SCAN in the perfect crystal": "leaves electrons in a band"}, "−2": {"r²SCAN at the core": "3 N at 1.84–1.94 Å, 1.0 μB, but not stable while the clean core is neutral, so the core itself may hold these carriers", "r²SCAN in the perfect crystal": "not calculated"}, "−3": {"r²SCAN at the core": "3 N at 1.83–1.94 Å, 0.0 μB, but not stable while the clean core is neutral, so the core itself may hold these carriers", "r²SCAN in the perfect crystal": "not calculated"}}, "charge_levels": {"about": "Transitions between the charges that count, in eV above the perfect crystal's valence edge, so with no shallow, hydrogen-like ones. HSE06 has only the charges that r²SCAN makes stable, or nearly so, in or near its gap, at the core or in the crystal. The core's are given only within the window in which the clean core stays neutral, as judged by the clean array's bands and by opening or forming a bond to trap two carriers, with like trials of one. Here it's narrowed by a deeper trap, which separate runs found by relaxing a guest's charged form without the guest.", "r²SCAN": {"crystal's_gap": 2.37, "in_the_perfect_crystal": "none found", "window": [0.5, 2.03], "at_the_core": {"+1/−1": 1.44}, "binding_eV_with_the_Fermi_level_at_the_window's_ends": [0.51, 1.69]}, "HSE06": {"crystal's_gap": 3.21, "in_the_perfect_crystal": "none found", "window": [0.65, 2.76], "at_the_core": {"+1/−1": 2.04}, "binding_eV_with_the_Fermi_level_at_the_window's_ends": [0.53, 1.96]}}, "by_place": {"about": "r²SCAN's binding at each unlike place that it relaxed, with the charge +1 there and in the perfect crystal.", "columns": ["x from the core's middle (Å)", "y", "the clean site's volume (% over the crystal's)", "nearest atoms", "binding (eV)"], "rows": [[1.4, -1.4, -8.3, "4 N at 1.79–1.86 Å", 0.51], [-1.5, -1.4, -8.0, "4 N at 1.79–1.87 Å", 0.5], [2.7, -0.2, -2.6, "4 N at 1.85–1.87 Å", 0.16], [-12.0, 0.3, -1.0, "4 N at 1.87–1.88 Å", 0.05, "between the dislocations"], [-0.1, 4.3, 7.7, "4 N at 1.89–1.95 Å", -0.05], [0.0, -0.7, 6.8, "3 N at 1.74–1.80 Å", -0.13], [-0.1, -0.8, 6.8, "3 N at 1.74–1.78 Å", -0.16], [-0.1, 2.4, 15.6, "4 N at 1.89–2.09 Å", -0.53]]}, "structures_in_r²SCAN": {"about": "Of the main states. Atoms are given in Å from the guest, with z along the line, and at the core y normal to {1-100}. The crystal's nearest neighbours are 1.95 Å apart. A Löwdin charge depends on its basis, and suits only a comparison of the two places.", "clean_core": {"period_ang": 5.18, "in_5.18_ang_of_line": {"rings_of_3_4_5_or_7_atoms": {}, "atoms_without_their_four_usual_neighbours": {"Ga bonded to 3 N": 1, "N bonded to 3 Ga": 1}}, "shortest_and_longest_bonds_ang": {"Ga–N": [1.82, 2.22]}, "least_and_greatest_bond_angle_deg": [90, 129]}, "at_the_core": {"ang_from_the_core's_middle": 2.0, "side": "the extra half-plane's (compressed)", "clean_site's_Voronoi_volume_percent_over_the_crystal's": -8.3, "clean_site's_neighbours": {"N": 4}, "electron's_potential_energy_at_the_clean_site_over_the_far_atoms'_eV": 0.33, "nearest_atoms": "4 N at 1.79–1.86 Å", "ang_off_its_site": 0.01, "host_atoms_that_moved_over_0.3_bonds": 0, "Lowdin_charge_e": 1.27, "moment_added_to_the_cell_muB": 0.0, "charge_correction_eV": 0.05, "atoms": ["Ge 0.00 0.00 0.00", "N -1.42 0.88 -0.63", "N 1.27 1.19 -0.60", "N 0.03 -0.06 1.86", "N 0.05 -1.76 -0.62", "Ga 2.89 0.33 0.04", "Ga -2.93 -0.01 0.02", "Ga -1.45 0.69 -2.46", "Ga 0.46 3.00 0.03", "Ga 1.26 1.22 -2.57", "Ga 1.61 -2.68 0.04", "Ga -1.46 -2.79 0.04", "Ga 1.27 1.24 2.62", "Ga 0.06 -1.84 -2.57", "Ga -1.44 0.70 2.73", "Ga 0.05 -1.86 2.62", "N 0.03 -0.06 -3.26", "N 2.97 -1.49 -0.62", "N 2.85 0.33 1.98", "N -2.93 -1.80 -0.64"]}, "in_the_perfect_crystal": {"nearest_atoms": "4 N at 1.88–1.89 Å", "ang_off_its_site": 0.0, "host_atoms_that_moved_over_0.3_bonds": 0, "Lowdin_charge_e": 1.26, "moment_added_to_the_cell_muB": 0.0, "charge_correction_eV": 0.06, "atoms": ["Ge 0.00 0.00 0.00", "N 1.54 -0.89 -0.62", "N 0.00 1.77 -0.62", "N -1.54 -0.89 -0.62", "N 0.00 0.00 1.89", "Ga -1.61 -0.93 2.59", "Ga 0.00 1.86 2.59", "Ga 1.61 -0.93 2.59", "Ga 1.59 -0.92 -2.61", "Ga 0.00 1.84 -2.61", "Ga -1.59 -0.92 -2.61", "Ga 1.59 -2.78 0.01", "Ga 3.20 0.02 0.01", "Ga -1.61 2.76 0.01", "Ga 1.61 2.76 0.01", "Ga -3.20 0.02 0.01", "Ga -1.59 -2.78 0.01", "N 0.00 0.00 -3.24"]}}, "notes_on_the_results": {"doubts": ["With the guest replaced by Ga again, the dislocation relaxed up to 0.29 eV below the clean cell in r²SCAN. In every method such a fall is taken off the binding of each state whose core has changed in that way, which the main one's hasn't. A state that is only about halfway there is unsure by the whole fall, and a level includes any difference between its two charges' falls."]}, "run_times": ["r²SCAN relaxation of the host alone in the dipole's cell, with a search for lower electronic states, in our DFT code (680 atoms): 1,029 s on 32 vCPUs (AMD EPYC).", "a search of a defect's sites and shapes, with the learned potential PET-MAD, 2 runs (672 to 680 atoms): 202 to 309 s each on 16 vCPUs (AMD EPYC).", "r²SCAN relaxation of the defect in the dipole's cell, with a search for lower electronic states, in our DFT code, 29 runs (680 atoms): 38 to 195 s each on one H100.", "relaxations with a learned potential, and not DFT, 8 runs (672 to 680 atoms): 5 to 37 s each on one shared H100.", "r²SCAN relaxation of the host after the guest has left, in the dipole's cell, with a search for lower electronic states, in our DFT code, 6 runs (680 atoms): 40 to 53 s each on one H100.", "HSE06 single point of the defect in the dipole's cell, with a search for lower electronic states, in our DFT code, 4 runs (680 atoms): 86 to 89 s each on one H100.", "HSE06 single point of the host alone in the dipole's cell, with a search for lower electronic states, in our DFT code (680 atoms): 77 s on one H200.", "HSE06 single point of the host after the guest has left, in the dipole's cell, with a search for lower electronic states, in our DFT code (680 atoms): 84 s on one H100.", "r²SCAN relaxation of carriers that the clean core traps, in the dipole's cell, with a search for lower electronic states, in our DFT code, 2 runs (680 atoms): 3,060 to 13,334 s each on 32 vCPUs (AMD EPYC).", "r²SCAN relaxation of carriers that the clean core traps, in the dipole's cell, with a search for lower electronic states, in our DFT code, 7 runs (680 atoms): 47 to 89 s each on one H100.", "HSE06 single point of carriers that the clean core traps, in the dipole's cell, with a search for lower electronic states, in our DFT code (680 atoms): 86 s on one H100.", "dielectric-dependent r²SCAN hybrid single point of the defect in the dipole's cell, with a search for lower electronic states, in our DFT code (680 atoms): 109 s on one H100.", "dielectric-dependent r²SCAN hybrid single point of the host alone in the dipole's cell, with a search for lower electronic states, in our DFT code (680 atoms): 110 s on one H100.", "r²SCAN relaxation of the host alone in the perfect supercell, with a search for lower electronic states, in our DFT code (672 atoms): 531 s on 32 vCPUs (AMD EPYC).", "r²SCAN relaxation of the defect in the perfect supercell, with a search for lower electronic states, in our DFT code, 3 runs (672 atoms): 863 to 1,218 s each on 32 vCPUs (AMD EPYC).", "HSE06 single point of the defect in the perfect supercell, with a search for lower electronic states, in our DFT code (672 atoms): 81 s on one H200.", "HSE06 single point of the host alone in the perfect supercell, with a search for lower electronic states, in our DFT code (672 atoms): 81 s on one H100.", "dielectric-dependent r²SCAN hybrid single point of the defect in the perfect supercell, with a search for lower electronic states, in our DFT code (672 atoms): 115 s on one H100.", "dielectric-dependent r²SCAN hybrid single point of the host alone in the perfect supercell, with a search for lower electronic states, in our DFT code (672 atoms): 99 s on one H200."]}